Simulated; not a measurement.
{"formula": "CeB4", "space_group": "P4/mbm", "property": "relaxed structure and ground state", "method": {"name": "MS2", "program": "VASP 6.6.1", "in_general": "The crystal is relaxed with density functional theory in VASP, a plane-wave PAW code, using MS2, a meta-GGA functional, with spin. DFT starts from a learned potential's guess (PET-MAD or PET-OMat) where that lies near the starting structure, and from the starting structure too where the guess goes far. A few collinear magnetic orders are tried wherever a moment survives, and the relaxation keeps the starting symmetry unless such an order lowers it. All this is at 0 K, for perfectly ordered crystals, without zero-point energy, spin–orbit coupling, a Hubbard U or long-range dispersion forces. VASP gives the energies, forces and stresses, and our own optimiser moves the atoms and the cell, with the stress corrected for the finite cutoff. In our tests, runs on one structure settled in states up to 0.17 eV per atom apart, and volumes were up to 8% too small.", "caveats": ["In our tests on magnetic metals, MS2's runs in VASP on one structure settled in states up to 0.17 eV per atom apart."]}, "notes": ["Ce's 4f electrons are in the valence. Functionals often place such levels poorly, and we haven't tested MS2 on them."], "values": {"volume_Å3_per_atom": 10.43, "density_g_per_cm3": 5.84, "formation_energy_eV_per_atom": -0.613, "band_gap_eV": 0.0, "magnetic_order": "antiferromagnetic", "net_spin_moment_μB_per_formula_unit": 0.0, "largest_atomic_spin_moment_μB": 0.61}, "structure": {"cell": {"a": 7.158, "c": 4.072}, "sites": [["Ce", "4g", 0.1861, 0.6861, 0], ["B", "4e", 0, 0, 0.2029], ["B", "4h", 0.412, 0.912, 0.5], ["B", "8j", 0.0384, 0.1757, 0.5]], "relaxed_in": "MS2", "starting_structure": "a measured one from the Crystallography Open Database", "before_relaxation": {"space_group": "P4/mbm", "cell": {"a": 7.203, "c": 4.101}, "sites": [["Ce", "4g", 0.1855, 0.6855, 0], ["B", "4e", 0, 0, 0.202], ["B", "4h", 0.412, 0.912, 0.5], ["B", "8j", 0.0388, 0.1745, 0.5]]}}, "measured": ["Measured at an unlisted temperature: a = 7.203 Å and c = 4.101 Å (Zeitschrift für Naturforschung B 62, 896, 2007; COD 7209492). The relaxed volume is 1.9% smaller. In the measured cell, the relaxed fractional coordinates put every atom within 0.01 Å of its measured place."], "notes_on_the_results": {"notes": ["Relaxed CeB₄: space group P4/mbm, 20 atoms in the primitive cell, 10.43 Å³ per atom, 5.84 g/cm³", "Neighbours: Ce has 18 B at 2.74 to 3.06 Å and 5 Ce (4 at 3.69 and 1 at 3.77 Å). B1 has 5 B (1 at 1.65 and 4 at 1.77 Å) and 4 Ce at 2.74 Å. B2 has 3 B (2 at 1.73 and 1 at 1.78 Å) and 6 Ce (4 at 2.91 and 2 at 3.06 Å). B3 has 5 B (1 at 1.73, 2 at 1.77 and 2 at 1.82 Å) and 4 Ce (2 at 2.78 and 2 at 2.84 Å).", "Formation energy: −0.613 eV per atom, from fcc Ce (space group Fm-3m) and α-rhombohedral B (space group R-3m).", "Magnetism: antiferromagnetic, with no net moment. Spins are opposed in half of the Ce–Ce pairs at 3.69 Å and in all at 3.77 Å. The spins form alternating (100) layers, 0.9 to 2.7 Å apart. The moments within atomic spheres, whose radii are about 0.4 of each atom's shortest bond and so grow with it, are Ce ±0.61 μB.", "This is the lowest state found from 12 collinear starts. On the structure relaxed from parallel spins, rougher runs with fewer k-points give the states these energies in meV per Ce, by the share of Ce–Ce pairs that are opposed: this order (half at 3.68 Å, none at 4.06 Å and all at 5.20 Å), −18.4; half at 3.68 Å, all at 4.06 Å and none at 5.20 Å, −15.8; all at 3.68 Å, all at 4.06 Å and none at 5.20 Å, −15.7; none at 3.68 Å, all at 4.06 Å and none at 5.20 Å, −14.4; parallel (0.4 μB on Ce), 0. With each relaxed and with the full k-points, this state lies 22 meV per Ce below parallel spins. The list leaves out further states, from −11.4 up.", "Band gap (MS2): none, as the valence and conduction bands overlap, by at least 0.47 eV. The density of states at the Fermi level, averaged over about 0.1 eV, is 0.28 per eV per atom."]}, "run_times": {"this_calculation": ["VASP, MS2 single point, 9 runs (light settings): from 3.4 min (20 atoms, 24 k-points, spin-polarised) to 46 min (40 atoms, 64 k-points, spin-polarised) on 4 vCPUs, summing to 3.2 h.", "VASP, MS2 single point, 7 runs (spin-polarised): from 10 min (20 atoms, 216 k-points) to 81 min (40 atoms, 64 k-points, light settings) on 16 vCPUs (AMD EPYC), summing to 3.2 h.", "The learned potential PET-OMat, finite-difference Hessian to precondition DFT's relaxation, 2 runs (20 atoms): 11 to 12 s each on 4 vCPUs (AMD EPYC).", "VASP, MS2 relaxation, 2 runs (20 atoms, 90 k-points, spin-polarised, 4 steps): 21 to 24 min each on 16 vCPUs (AMD EPYC).", "VASP, MS2 single point with band energies (20 atoms, 224 k-points, bands at 454 k-points, spin-polarised): 49 min on 16 vCPUs (AMD EPYC).", "Together these used 90 vCPU-hours."]}}